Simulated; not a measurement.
{"formula": "CoCrSbO6", "space_group": "P4_2nm", "property": "phonon spectrum", "method": {"name": "harmonic phonons by finite displacements in r²SCAN+U", "program": "The DFT code for the forces and phonopy 4.13 for the interpolation, with our own scripts for the force constants and sums", "known_error": "In our tests of r²SCAN on magnetic insulators, mostly with a U, the highest optical frequency at Γ, without any longitudinal shift, was typically 1% from the measured one and at worst 35% (17 crystals), and the entropy, which lacks the spins' part, up to 22% too low (4)."}, "notes": ["The force constants are from frozen waves at 6 distinct wavevectors, on a superlattice that is at least 8 Å across.", "Its magnetic state has less symmetry than its space group, as has any distortion that comes with it, which can split modes, and where it makes two kinds of one named point, the softer is listed.", "The LO–TO splitting is from Born charges and ε∞ found by perturbation theory with PBEsol+U, on the crystal as relaxed in PBEsol+U, with a U of 3.32 eV on Co and 2.8 eV on Cr, so the longitudinal modes and the highest frequency are less sure than the rest.", "On a superlattice under 10 Å across the displacements may be off by 5% or more, since it has few of the long waves on which they rest.", "The sums over the modes are given whether or not the crystal survives to each temperature, and leave out anharmonicity, thermal expansion and the spins' part.", "An instability between the calculated wavevectors could be missed, as could a weak one to a uniform strain.", "The Debye temperature is that of a Debye spectrum with the same mean frequency, and can lie far from the usual one, which rests on the sound waves.", "The dispersion's lines are in the reciprocal axes of the conventional cell, and run from Γ up to the wave that doubles the primitive cell. A point with * is interpolated, which is least sure for the lowest branches, and can make a real mode imaginary. At ζ = 0 the longitudinal modes have their shift for that direction. On a superlattice under 10 Å across, a low mode with * can be off by half or more, as one was in our test of HfVGe. The moments make some equivalent directions unlike. Each line is only one of those, and its indices don't say which.", "The values leave out spin–orbit coupling.", "The remaining notes are on the crystal's structure and ground state.", "r²SCAN+U can choose the wrong magnetic order, or give one to a crystal that really has none."], "caution": "Some of these results are doubtful; see the notes after them.", "values": {"has_imaginary_modes": false, "highest_frequency_cm-1": 788, "optical_frequencies_at_gamma_cm-1": [119, 119, 142, 197, 197, 209, 239, 239, 255, 277, 299, 300, 300, 309, 309, 326, 326, 331, 333, 356, 356, 378, 378, 380, 394, 399, 427, 427, 427, 511, 511, 533, 533, 546, 561, 580, 580, 581, 602, 615, 615, 652, 655, 655, 655, 669, 692, 727, 736, 764, 786], "frequencies_at_zone_boundary_cm-1": {"Z": [58, 60, 85, 85, 157, 157, 186, 186, 208, 208, 246, 247, 282, 282, 291, 295, 301, 319, 329, 330, 336, 336, 349, 349, 377, 379, 396, 396, 417, 417, 418, 434, 517, 517, 530, 532, 572, 572, 572, 575, 620, 620, 620, 621, 652, 655, 667, 667, 696, 696, 730, 730, 778, 778], "M": [113, 114, 138, 139, 162, 162, 209, 210, 227, 228, 253, 254, 280, 285, 285, 288, 304, 304, 306, 312, 326, 326, 330, 330, 369, 373, 385, 385, 428, 429, 474, 475, 514, 517, 554, 554, 554, 555, 564, 564, 581, 581, 589, 589, 620, 622, 667, 668, 730, 730, 749, 749, 772, 772], "A": [114, 114, 137, 137, 187, 187, 197, 202, 249, 249, 258, 258, 272, 275, 280, 284, 284, 290, 304, 305, 315, 315, 324, 334, 360, 360, 409, 413, 428, 428, 470, 470, 532, 532, 543, 543, 549, 555, 559, 568, 573, 585, 585, 589, 626, 626, 666, 666, 722, 739, 743, 756, 767, 776], "X": [133, 136, 168, 168, 191, 192, 194, 194, 219, 219, 245, 246, 256, 257, 270, 270, 303, 307, 333, 333, 340, 341, 356, 357, 371, 371, 388, 391, 420, 421, 451, 455, 520, 523, 541, 542, 548, 548, 579, 579, 593, 594, 630, 630, 656, 657, 666, 666, 724, 725, 733, 733, 780, 782], "R": [145, 146, 168, 169, 184, 184, 203, 204, 227, 227, 241, 241, 264, 265, 285, 286, 291, 295, 305, 305, 333, 335, 338, 339, 376, 377, 400, 400, 426, 426, 464, 464, 526, 526, 528, 530, 562, 562, 579, 580, 590, 590, 632, 632, 651, 651, 664, 664, 716, 716, 754, 756, 768, 769]}, "dispersion_cm-1": {"(ζ, 0, 0)": {"ζ = 0": [0, 0, 0, 119, 122, 142, 197, 197, 209, 239, 249, 255, 277, 299, 300, 301, 309, 321, 326, 331, 333, 343, 356, 356, 378, 380, 394, 399, 403, 427, 427, 437, 511, 513, 533, 542, 546, 561, 580, 581, 583, 602, 615, 615, 652, 655, 655, 669, 692, 727, 728, 736, 764, 786], "ζ = 1/4*": [77, 108, 123, 136, 149, 178, 179, 208, 212, 227, 237, 254, 269, 276, 291, 297, 307, 322, 325, 334, 337, 345, 353, 359, 366, 367, 389, 397, 413, 427, 437, 460, 509, 519, 536, 549, 549, 552, 566, 579, 585, 607, 620, 628, 638, 663, 667, 678, 696, 719, 732, 754, 757, 788], "ζ = 1/2": [133, 136, 168, 168, 191, 192, 194, 194, 219, 219, 245, 246, 256, 257, 270, 270, 303, 307, 333, 333, 340, 341, 356, 357, 371, 371, 388, 391, 420, 421, 451, 455, 520, 523, 541, 542, 548, 548, 579, 579, 593, 594, 630, 630, 656, 657, 666, 666, 724, 725, 733, 733, 780, 782]}, "(ζ, ζ, 0)": {"ζ = 0": [0, 0, 0, 119, 122, 142, 197, 197, 209, 239, 249, 255, 277, 299, 300, 301, 309, 321, 326, 331, 333, 343, 356, 356, 378, 380, 394, 399, 403, 427, 427, 437, 511, 513, 533, 542, 546, 561, 580, 581, 583, 602, 615, 615, 652, 655, 655, 669, 692, 727, 728, 736, 764, 786], "ζ = 1/4*": [85, 106, 134, 157, 171, 193, 204, 212, 217, 218, 234, 255, 259, 268, 270, 306, 307, 314, 318, 327, 336, 342, 350, 353, 362, 366, 387, 396, 412, 431, 458, 460, 518, 521, 532, 546, 547, 559, 569, 571, 587, 600, 605, 620, 646, 659, 662, 667, 708, 717, 740, 759, 762, 785], "ζ = 1/2": [113, 114, 138, 139, 162, 162, 209, 210, 227, 228, 253, 254, 280, 285, 285, 288, 304, 304, 306, 312, 326, 326, 330, 330, 369, 373, 385, 385, 428, 429, 474, 475, 514, 517, 554, 554, 554, 555, 564, 564, 581, 581, 589, 589, 620, 622, 667, 668, 730, 730, 749, 749, 772, 772]}, "(0, 0, ζ)": {"ζ = 0": [0, 0, 0, 119, 119, 142, 197, 197, 209, 239, 239, 255, 277, 299, 300, 300, 309, 309, 326, 326, 333, 340, 356, 356, 378, 378, 380, 394, 401, 427, 427, 427, 511, 511, 533, 533, 561, 580, 580, 581, 601, 615, 615, 643, 652, 655, 655, 655, 670, 692, 727, 738, 766, 786], "ζ = 1/4*": [34, 35, 81, 104, 106, 155, 202, 205, 208, 224, 240, 243, 267, 297, 298, 302, 304, 316, 319, 327, 327, 353, 353, 363, 367, 378, 379, 404, 405, 420, 424, 432, 513, 514, 532, 533, 565, 576, 577, 578, 609, 618, 618, 633, 653, 655, 660, 666, 673, 700, 728, 735, 771, 784], "ζ = 1/2": [58, 60, 85, 85, 157, 157, 186, 186, 208, 208, 246, 247, 282, 282, 291, 295, 301, 319, 329, 330, 336, 336, 349, 349, 377, 379, 396, 396, 417, 417, 418, 434, 517, 517, 530, 532, 572, 572, 572, 575, 620, 620, 620, 621, 652, 655, 667, 667, 696, 696, 730, 730, 778, 778]}}, "density_of_states": {"bin_width_cm-1": 40, "percent_of_modes": [0, 0, 2, 5, 5, 7, 7, 9, 10, 6, 5, 3, 2, 7, 8, 6, 6, 2, 5, 4]}, "mean_frequency_cm-1": 428, "mean_frequency_by_element_cm-1": {"Co": 327, "Cr": 335, "Sb": 231, "O": 493}, "debye_temperature_of_the_mean_frequency_K": 820, "widest_gap_cm-1": 34, "branch_groups": [{"branches": 32, "range_cm-1": [0, 475], "kinetic_energy_percent": {"O": 50, "Sb": 17, "Co": 17, "Cr": 16}}, {"branches": 22, "range_cm-1": [509, 788], "kinetic_energy_percent": {"O": 91}}], "zero_point_energy_meV_per_atom": 79.5, "vibrational_free_energy_meV_per_atom": {"50 K": 79, "100 K": 79, "200 K": 73, "298 K": 62, "600 K": -7, "1000 K": -152}, "vibrational_entropy_J_per_K_mol_atoms": {"50 K": 0.4, "100 K": 2.3, "200 K": 8.3, "298 K": 14.4, "600 K": 28.6, "1000 K": 40.6}, "isochoric_heat_capacity_J_per_K_mol_atoms": {"50 K": 1.1, "100 K": 5.0, "200 K": 12.8, "298 K": 17.4, "600 K": 22.6, "1000 K": 24.0}, "isochoric_specific_heat_at_298_K_J_per_g_K": 0.478, "mean_on_site_force_constant_N_per_m": {"Co": 429, "Cr": 404, "Sb": 522, "O": 259}, "rms_displacement_along_one_axis_at_298_K_Å": {"Co": 0.049, "Cr": 0.052, "Sb": 0.05, "O": 0.067}, "rms_displacement_along_one_axis_at_0_K_Å": {"Co": 0.032, "Cr": 0.034, "Sb": 0.028, "O": 0.051}, "rms_displacement_by_axis_at_298_K_Å": {"Co": {"c": 0.046, "perpendicular to c": 0.051}, "Cr": {"c": 0.048, "perpendicular to c": 0.055}, "Sb": {"c": 0.046, "perpendicular to c": 0.052}, "O": {"c": 0.06, "perpendicular to c": 0.071}}}, "structure": {"cell": {"a": 4.482, "c": 8.942}, "sites": [["Co", "2a", 0, 0, 0], ["Cr", "2a", 0, 0, 0.3331], ["Sb", "2a", 0, 0, 0.6657], ["O", "4c", 0.1886, 0.1886, 0.1666], ["O", "4c", 0.1995, 0.1995, 0.8372], ["O", "4c", 0.1979, 0.1979, 0.4956]], "relaxed_in": "r²SCAN+U (U = 2.3 eV on Co and 1 eV on Cr)", "starting_structure": "a calculated one from the Alexandria database"}, "ground_state": {"method": "r²SCAN+U", "program": "dft", "energy_above_hull_meV_per_atom": 54, "magnetic_order": "antiferromagnetic"}, "notes_on_the_results": {"notes": ["The optical frequencies at Γ are without the shift of the longitudinal modes, which takes none above the highest.", "The zone's boundary is listed only where a wave doubles the cell. The softest mode there has 48% of its kinetic energy on Sb, 22% on O, 16% on Cr and 14% on Co, and moves the atoms mostly perpendicular to c. Sb moves furthest.", "The forces are those of its calculated antiferromagnetic order at 0 K.", "Its d or f orbitals are ordered, and how its modes split depends on which of their states the search found.", "The remaining notes are on the crystal's structure and ground state.", "In our tests on oxides of tetravalent or pentavalent Cr, so narrow a gap in r²SCAN with a U was typically a quarter of HSE06's. So it may be several times too narrow, though the only one that we could set against measurement was too wide."]}, "run_times": {"this_property": ["r²SCAN+U single point, 106 runs (spin-polarised): from 52 s (36 atoms, 256 k-points) to 11 min (72 atoms, 128 k-points) on 16 vCPUs, summing to 8.7 h.", "r²SCAN+U single point, 26 runs (72 atoms, 128 k-points, spin-polarised): 4.0 to 8.4 min each on 32 vCPUs, summing to 2.5 h.", "PBEsol+U single point, 2 runs (36 atoms, 32 k-points, spin-polarised): 15 to 26 s each on 4 vCPUs (AMD EPYC).", "PBEsol+U single point, 2 runs (36 atoms, spin-polarised): 25 s (147 k-points) and 33 s (6×6×6 k-mesh) on 16 vCPUs.", "PBEsol+U search for the lowest filling of the orbitals (36 atoms, 9 k-points, spin-polarised, light settings): 7.2 min on 4 vCPUs (AMD EPYC).", "PBEsol+U relaxation (36 atoms, 75 k-points, spin-polarised, 7 steps): 34 s on 16 vCPUs (AMD EPYC).", "PBEsol+U single point with band energies, 2 runs (36 atoms, 147 k-points, spin-polarised): 38 s (bands at 18 k-points) and 50 s (bands at 40 k-points) on 16 vCPUs (AMD EPYC).", "PBEsol+U DFPT permittivity and Born charges with their ground state (36 atoms, 147 k-points, further k-points of its own for the field's response, spin-polarised): 2.6 min on 16 vCPUs (AMD EPYC).", "phonopy, phonon spectrum and thermal properties from given force constants (18 atoms): 8 s on 4 vCPUs (Intel Xeon).", "phonopy, phonon density of states from given force constants (18 atoms): 4 s on 4 vCPUs (Intel Xeon).", "phonopy, phonon dispersion from given force constants (18 atoms): 2 s on 4 vCPUs (Intel Xeon).", "Together these used 221 vCPU-hours."]}}